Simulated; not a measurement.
{"formula": "Hg2CdTe2Se", "space_group": "Cmc2_1", "property": "dielectric response", "method": {"name": "r²SCAN perturbation theory for the field, and r²SCAN+rVV10 finite displacements for the vibrations, at 0 K", "program": "dft", "known_error": "In our tests against measurements, in r²SCAN, electronic permittivities were typically 5% off (81 crystals)."}, "notes": ["HSE06, or a U, can also open a gap in a crystal that is really a metal, and an insulator's response then doesn't apply to it.", "The remaining notes are on the crystal's structure and ground state.", "The ground state's two gaps alone don't show whether spin–orbit coupling has inverted the bands."], "caution": "The crystal's structure or ground state is in some doubt; see the notes after the results.", "values": {"static_permittivity": null, "electronic_permittivity": null, "ionic_permittivity": null, "refractive_index": null, "principal_refractive_indices": null, "birefringence": null, "reflectance_below_the_gap": null, "electronic_polarisability_Å3_per_formula_unit": null, "static_permittivity_tensor": null, "electronic_permittivity_tensor": null, "born_charges_e": null, "infrared_active_frequencies_cm-1": null, "permittivity_that_each_adds": null, "other_optical_frequencies_cm-1": null, "highest_polar_longitudinal_frequency_cm-1": null}, "structure": {"cell": {"a": 13.534, "b": 7.8, "c": 7.412}, "sites": [["Hg", "8b", 0.162, 0.1741, 0], ["Cd", "4a", 0, 0.3512, 0.4734], ["Te", "8b", 0.1625, 0.1696, 0.6183], ["Se", "4a", 0, 0.3384, 0.1166]], "relaxed_in": "r²SCAN+rVV10", "starting_structure": "a calculated one from the Alexandria database"}, "ground_state": {"method": "r²SCAN+rVV10", "program": "dft", "energy_above_hull_meV_per_atom": 36, "magnetic_order": "none"}, "notes_on_the_results": {"notes": ["No permittivity is given. In r²SCAN+rVV10 the crystal has no gap, so it screens a steady field completely.", "The crystal has no gap in r²SCAN+rVV10, and a separate run found one of 0.48 eV in HSE06. Band gap in HSE06, with spin–orbit coupling: 0.24 eV, against 0.48 eV without it.", "The remaining notes are on the crystal's structure and ground state.", "The ground state's bands, in r²SCAN+rVV10, touch or overlap only slightly, and that functional can close a real gap."]}}